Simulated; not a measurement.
{"formula": "BaZrS3", "space_group": "Pnma", "property": "relaxed structure and ground state", "method": {"name": "LDA", "program": "dft", "in_general": "The crystal is relaxed with density functional theory in a plane-wave PAW code, using LDA, the local density approximation, with spin. DFT starts from a learned potential's guess (PET-MAD or PET-OMat) where that lies near the starting structure, and from the starting structure too where the guess goes far. A few collinear magnetic orders are tried wherever a moment survives, and the relaxation keeps the starting symmetry unless such an order lowers it. All this is at 0 K, for perfectly ordered crystals, without zero-point energy, spin–orbit coupling, a Hubbard U or long-range dispersion forces.", "caveats": ["Its PAW files were made for PBE, and in tests two programs' LDA formation energies typically differed by 0.01 eV per atom, and by 0.02 in oxides."]}, "structure": {"cell": {"a": 7.023, "b": 9.836, "c": 6.855}, "sites": [["Ba", "4c", 0.0566, 0.25, 0.4871], ["Zr", "4a", 0, 0, 0], ["S", "4c", 0.4948, 0.25, 0.5665], ["S", "8d", 0.2064, 0.5349, 0.7056]], "relaxed_in": "LDA", "starting_structure": "a calculated one from the Materials Project", "before_relaxation": {"space_group": "Pnma", "cell": {"a": 7.134, "b": 10.042, "c": 7.064}, "sites": [["Ba", "4c", 0.043, 0.25, 0.4912], ["Zr", "4a", 0, 0, 0], ["S", "4c", 0.4942, 0.25, 0.5609], ["S", "8d", 0.2133, 0.5318, 0.7134]]}}, "values": {"volume_Å3_per_atom": 23.68, "density_g_per_cm3": 4.55, "formation_energy_eV_per_atom": -1.946, "band_gap_eV": 0.85, "least_direct_gap_eV": 0.85, "magnetic_order": "none"}, "notes_on_the_results": {"notes": ["Relaxed BaZrS₃: space group Pnma, 20 atoms in the primitive cell, 23.68 Å³ per atom, 4.55 g/cm³", "Neighbours: Ba has 10 S (8 at 3.09 to 3.35 and 2 at 3.82 to 3.98 Å) and 2 Zr at 3.97 Å [2 more S at 4.28 Å]. Zr has 6 S (2 at 2.50, 2 at 2.51 and 2 at 2.52 Å) [ZrS₆ octahedron]. S1 has 2 Zr at 2.50 Å (159° apart) and 4 Ba (2 at 3.09 to 3.13 and 2 at 3.82 to 3.98 Å). S2 has 2 Zr at 2.51 and 2.52 Å (155° apart) and 3 Ba (1 at 3.10, 1 at 3.31 and 1 at 3.35 Å).", "Formation energy: −1.946 eV per atom, from bcc Ba (space group Im-3m), ω-Zr (space group P6/mmm; LDA puts this form 15 meV per atom lower than hcp Zr) and orthorhombic S₈ (space group Fddd).", "Magnetism: no moments survive from a start with parallel spins.", "Band gap (LDA): 0.85 eV, direct, at Γ."]}, "run_times": {"this_calculation": ["LDA single point, 3 runs (20 atoms): from 25 s (90 k-points) to 50 s (128 k-points) on 4 vCPUs (Intel Xeon), summing to 1.7 min.", "LDA relaxation (20 atoms, 36 k-points, 5 steps): 26 s on 4 vCPUs (Intel Xeon).", "LDA single point with band energies, 2 runs (20 atoms, 72 k-points): 21 s (bands at 72 k-points) and 21 s (bands at 25 k-points) on 16 vCPUs.", "Together these used 20 vCPU-minutes."]}}